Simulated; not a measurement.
{"formula": "V6FeAl", "space_group": "Pm-3", "property": "relaxed structure and formation energy", "method": {"name": "r²SCAN", "program": "dft", "known_error": "On magnetic metals in our tests, it missed measured formation enthalpies by 0.08 eV per atom and volumes by 2% on average. Its competing phases and elements may have used one too. Put on one zero, their energies agreed within 0.13 meV per atom in nine of ten, but about one magnetic run in fifty ended in another state."}, "notes": ["A learned potential took the relaxation's first steps, and DFT finished it. No distortion of lower symmetry was looked for, except any that an order of spins or orbitals brings, so the crystal may be unstable against one.", "The hull is built from a list of measured and predicted phases of these elements, in the same method. Most of those were relaxed by a learned potential and then loosely by DFT, which in a few left the potential's cell as it was.", "In our tests the cohesive energies of 22 transition metals missed by 0.4 eV per atom on average, and a compound carries its elements' errors in proportion.", "The states at the Fermi level are averaged over about 0.1 eV.", "The formation energy is relative to bcc V, ferromagnetic bcc Fe and fcc Al.", "Our list of phases has no other structure of this formula, so none was compared.", "r²SCAN puts the magnetic metals Cr, Fe and Co too low in energy beside many of their compounds, so one that has been made can seem unstable, most of all where that element is among its competing phases. In our tests, the formation energies of CoSb, Co₂P, Zr₂Co, HfCo₂, FeGe, FeSi and Cr₃Si lay about 0.1 to 0.2 eV per atom above measured ones, but those of Pt's alloys with Cr or Fe (CrPt₃, FePt, FePt₃ and Fe₃Pt) lay about as far below.", "r²SCAN can give a metal moments that are too large, or that the real one lacks, and can choose the wrong order."], "structure": {"cell": {"a": 4.71}, "sites": [["V", "6f", 0.2426, 0, 0.5], ["Fe", "1a", 0, 0, 0], ["Al", "1b", 0.5, 0.5, 0.5]], "relaxed_in": "r²SCAN", "before_relaxation": {"source": "a calculated one from the Open Quantum Materials Database", "space_group": "Pm-3", "cell": {"a": 4.691}, "sites": [["V", "6f", 0.2411, 0, 0.5], ["Fe", "1a", 0, 0, 0], ["Al", "1b", 0.5, 0.5, 0.5]]}}, "values": {"formation_energy_eV_per_atom": -0.132, "energy_above_hull_meV_per_atom": 49, "cohesive_energy_eV_per_atom": 4.67, "band_gap_eV": 0.0, "states_at_fermi_level_per_eV_per_atom": 0.62, "unenhanced_sommerfeld_coefficient_mJ_per_K2_per_mol_of_atoms": 1.45, "density_g_per_cm3": 6.17, "volume_Å3_per_atom": 13.06, "magnetic_order": "ferrimagnetic", "kind_of_order_is_decided_in_this_method": true, "net_moment_μB_per_formula_unit": 0.64, "dimensions_of_bonding": 3, "is_polar": false, "nearest_neighbours_Å": {"V–V": 2.29, "V–Fe": 2.62, "V–Al": 2.65}, "neighbours": {"V": "10 V (1 at 2.29, 1 at 2.43 and 8 at 2.88 Å), 2 Fe at 2.62 Å and 2 Al at 2.65 Å", "Fe": "12 V at 2.62 Å [distorted icosahedron]", "Al": "12 V at 2.65 Å [icosahedron]"}, "lowest_mixture_of_other_formulas": [{"formula": "V3Al", "space_group": "Fm-3m", "share_of_atoms": 0.5, "formation_energy_eV_per_atom": -0.278, "structure_is_from": "our own calculations"}, {"formula": "V3Fe", "space_group": "P4/mmm", "share_of_atoms": 0.5, "formation_energy_eV_per_atom": -0.085, "structure_is_by_analogy": true}], "energy_above_that_mixture_meV_per_atom": 49}, "notes_on_the_results": {"notes": ["The relaxed crystal is itself among the listed phases, one from OQMD."]}, "run_times": {"relaxation_and_ground_state": ["The learned potential PET-OMat, first guess at the structure, which DFT may not use (8 atoms): 9 s on 4 vCPUs (Intel Xeon).", "r²SCAN single point, 9 runs (8 atoms): from 6 s (432 k-points, light settings) to 31 s (432 k-points, spin-polarised, light settings) on 4 vCPUs (AMD EPYC), summing to 2.4 min.", "r²SCAN single point, 6 runs (16 atoms, spin-polarised): from 9 s (6×6×6 k-mesh, light settings) to 35 s (432 k-points) on 16 vCPUs (AMD EPYC), summing to 99 s.", "r²SCAN relaxation, 2 runs (spin-polarised, 5 steps): 17 s (8 atoms, 432 k-points) and 40 s (16 atoms, 180 k-points) on 16 vCPUs (AMD EPYC).", "r²SCAN single point, 2 runs (8 atoms, 432 k-points, spin-polarised, light settings): 45 s to 3.0 min each on 4 vCPUs (AMD EPYC).", "r²SCAN single point (16 atoms, 216 k-points, spin-polarised, light settings): 48 s on 16 vCPUs (AMD EPYC).", "r²SCAN single point with band energies (8 atoms, 864 k-points, bands at 121 k-points, spin-polarised): 11 s on 16 vCPUs (AMD EPYC).", "Together these used 82 vCPU-minutes."]}}